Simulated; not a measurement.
{"molecule": "AlMe3(CO)", "what": "The cross section and rate for the ionisation of carbonyltrimethylaluminium by electrons, with its polarisability, in the gas", "formula": "C4H9AlO", "ligands": {"Me": "methyl", "CO": "carbonyl"}, "about": "Each species is calculated as one molecule in vacuum, in its lowest form found. Molecules are chosen to fill series, and some have never been made.", "series": ["The ions of MMe3(CO), in the gas", "The ions of Al(CO)X3, in the gas", "The ions of AlMe3L (L neutral), in the gas"], "method": {"structure": "The lowest form found of the neutral, a singlet, from starts that the learned potential OrbMol-v2 proposed. It was relaxed in ωB97X-D3(BJ), in PySCF.", "cross_section": "The binary-encounter-Bethe (BEB) model of Kim and Rudd (Phys. Rev. A 50, 3954), a formula with no fitted constant, on the binding and kinetic energies of Hartree–Fock orbitals from PySCF 2.15.1. Those are in def2-TZVP. The level with the largest share (98%) of the orbital that ωB97X-D3(BJ)'s ion lacks is moved to ωB97M-V's vertical ionisation energy, as is any that lies above that, and the others keep Hartree–Fock's energies, which are often too deep. The rates depend strongly on those levels, so they're rougher than the peak. It's the total over all the ions that a collision gives, but leaves out excitation followed by autoionisation. Orbitals of like energies are listed together. Atoms beyond Ne have that basis uncontracted, and SBKJC core potentials, after Huo and Kim (Chem. Phys. Lett. 319, 576). Ionisation from those cores is left out.", "on_G₀W₀'s_levels": "The same sum, on ωB97X-D3(BJ)'s orbitals in that basis, with their binding energies from PySCF's G₀W₀ (density-fitted, by analytic continuation), and with no level moved. Each estimates a band of the photoelectron spectrum, without spin–orbit coupling, though beyond about 20 eV a real band often breaks up into satellites. Levels that DFT puts deeper than 40 eV only keep DFT's energies, and are marked so. A level's make-up is Löwdin's, in the free atoms' orbitals.", "dipole_and_polarisability": "ωB97M-V without its VV10 term, in PySCF, with all electrons in x2c-TZVPPall and diffuse functions. The polarisability is the electronic part alone, from the dipole in small static fields."}, "checks_against_measurements": ["On 13 measured peak cross sections of main-group molecules (etchants, CO2 and halides of Si, Ga, Ge and Sn), BEB on Hartree–Fock's levels is off by a mean of 1.54 Å² (20.6%), and it misses the limits that were set beforehand (20% in values, 50% in their differences, and 85% of those with the right sign). Its mean signed error is -9.8%, and its largest is 3.71 Å². Its differences between related molecules are 38% off, and 10 of the 11 that are clearly not zero have the right sign. On those 13, BEB on G₀W₀'s levels is off by 22.7%, and misses the limits too. On 7 more (alcohols, oxides of nitrogen and C2H2), which are too few to judge, the two are off by 12.5% and 20.6%, or 16.1% and 19.5% with a rough value for SiMe4.", "The rates, and the cross sections away from the peak, aren't checked.", "On 240 measured photoelectron bands up to 20 eV, of 50 small closed-shell molecules with no metal (matched in order), G₀W₀ is off by a mean of 0.24 eV (1.6%) and at most 1.0 eV, which passes the limit of 3% that was set beforehand. On 58 measured first bands of closed shells, many with heavy atoms, G₀W₀ is off by a mean of 0.15 eV (1.3%) and at most 0.5 eV, which passes the limit of 3% that was set beforehand. Radicals' aren't checked.", "On 16 measured polarisabilities (of hydrides, halides, three metallocenes and OsO4), ωB97M-V is off by a mean of 0.31 Å³ (3.6%), which passes the limit of 6% that was set beforehand, as do its trends. It had no case like this one, so this counts as unchecked."], "vertical_ionisation_energy_eV": {"ωB97M-V": 9.5, "PBE0-D3(BJ)": 9.23, "r²SCAN-D4": 9.06, "B2GP-PLYP-D3(BJ)": 9.45, "CCSD(T)": 9.61}, "Hartree–Fock_orbitals_[binding_eV,kinetic_eV,electrons]": [[10.4, 27.4, 4, "moved to the ionisation energy"], [12.9, 25.6, 2], [14.0, 25.3, 6], [14.4, 23.8, 6], [18.2, 38.5, 2], [18.7, 54.2, 4], [23.2, 71.4, 2], [24.3, 32.4, 4], [24.9, 30.3, 2], [42.8, 78.9, 2], [304.1, 435.9, 6], [310.7, 436.2, 2], [563.7, 794.4, 2]], "BEB_cross_section_Å²": {"10 eV": 0.16, "12 eV": 0.832, "15 eV": 2.19, "20 eV": 5.58, "30 eV": 10.4, "50 eV": 14.3, "70 eV": 15.0, "100 eV": 14.5, "200 eV": 11.4, "500 eV": 6.6, "1000 eV": 3.99}, "its_peak": {"eV": 72, "Å²": 15.0}, "BEB_rate_coefficient_for_Maxwellian_electrons_m³_per_s": {"kT = 2 eV": {"value": 4.2e-16, "with_the_methods'_highest_and_lowest_ionisation_energies": [4e-16, 5.4e-16]}, "kT = 3 eV": {"value": 3.2e-15, "with_the_methods'_highest_and_lowest_ionisation_energies": [3.1e-15, 3.8e-15]}, "kT = 5 eV": {"value": 2e-14, "with_the_methods'_highest_and_lowest_ionisation_energies": [2e-14, 2.2e-14]}, "kT = 10 eV": {"value": 1.1e-13, "with_the_methods'_highest_and_lowest_ionisation_energies": [1e-13, 1.1e-13]}}, "on_G₀W₀'s_levels": {"G₀W₀_levels_[binding_eV,kinetic_eV,electrons,make-up]": [[9.8, 28.1, 4, "76% C 2p"], [12.1, 27.3, 2, "63% C 2p"], [13.3, 25.9, 6, "59% C 2p, 39% H 1s"], [13.6, 24.0, 6, "59% C 2p, 36% H 1s"], [16.5, 39.0, 2, "35% C 2p, 31% C 2s"], [17.9, 55.6, 4, "70% O 2p, 27% C 2p"], [20.8, 71.6, 2, "59% O 2p, 21% O 2s"], [21.5, 32.4, 6, "51% C 2s, 38% H 1s"], [37.1, 80.1, 2, "57% O 2s"], [278.3, 435.5, 6, "99% C 1s", "DFT's"], [284.2, 435.3, 2, "99% C 1s", "DFT's"], [527.1, 793.7, 2, "100% O 1s", "DFT's"]], "BEB_cross_section_Å²": {"10 eV": 0.0597, "12 eV": 0.674, "15 eV": 2.46, "20 eV": 6.14, "30 eV": 11.5, "50 eV": 15.5, "70 eV": 16.2, "100 eV": 15.5, "200 eV": 12.1, "500 eV": 7.03, "1000 eV": 4.24}, "its_peak": {"eV": 70, "Å²": 16.2}, "BEB_rate_coefficient_for_Maxwellian_electrons_m³_per_s": {"kT = 2 eV": 4e-16, "kT = 3 eV": 3.3e-15, "kT = 5 eV": 2.2e-14, "kT = 10 eV": 1.1e-13}, "agreement": "Its first level, at 9.79 eV, is 3% above ωB97M-V's vertical ionisation energy. Its peak is 8% above that on Hartree–Fock's levels, and its rate at kT = 3 eV is 3% above theirs."}, "in_ωB97M-V": {"dipole_moment_D": 1.81, "mean_polarisability_Å³": 12.0}, "atoms_in_ωB97X-D3(BJ)_Å": "Al 0.000 0.000 0.000; C 1.193 -0.112 -1.561; H 1.749 -1.067 -1.537; H 0.651 -0.092 -2.522; H 1.951 0.689 -1.585; C -1.714 -0.966 -0.042; H -2.436 -0.599 0.707; H -1.545 -2.035 0.184; H -2.206 -0.931 -1.029; C 0.758 0.516 1.741; H 1.524 1.307 1.662; H -0.006 0.858 2.461; H 1.256 -0.355 2.205; C -0.875 2.065 -0.500; O -1.306 3.075 -0.738", "run_times": ["ωB97X-D3(BJ) relaxations of a neutral species, with its vibrations, and its single points in four functionals and with spin–orbit coupling, and its ions at that structure, its Hartree–Fock orbitals and its dipole in small fields, in PySCF (15 atoms): 331 s on 8 vCPUs (AMD EPYC).", "ωB97X-D3(BJ) single points of a neutral and its cation, with the neutral's Hartree–Fock orbitals and G0W0 levels, in PySCF (15 atoms): 83 s on 4 vCPUs (Intel Xeon)."]}